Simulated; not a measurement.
{"formula": "Ca4Nb2O9", "space_group": "P2_1/c", "property": "large polarons", "method": {"name": "r²SCAN, by Fröhlich's model and Feynman's solution of it, from the band masses, the Born charges and the vibrations at Γ", "program": "dft", "known_error": "In our tests on six simple semiconductors and halides, the electrons' coupling lay within 20% of the value that follows from measurements in five (listed by Devreese, arXiv:cond-mat/0004497) and was half of it in CuCl (whose measured phonon we took from memory), and holes, edges of d or f bands and compounds of Pb, Bi or Po weren't tested."}, "notes": ["Masses are in electron masses, at the polar phonons' energy from each band edge, and α is the Fröhlich coupling. The model leaves out short-range forces, which can trap a carrier whatever its α.", "Here k is in the reciprocal vectors of the cell that is given.", "The remaining notes are on the crystal's structure and ground state.", "In a wide-gap oxide of Ti, V, Nb, Ta, Mo or W, the gap in r²SCAN is typically 0 to 15% below the measured edge of absorption, by our tests."], "structure": {"cell": {"a": 9.82, "b": 5.522, "c": 17.049, "beta": 123.98}, "sites": [["Ca", "2a", 0, 0, 0], ["Ca", "2d", 0.5, 0, 0.5], ["Ca", "4e", 0.0449, 0.0204, 0.3917], ["Ca", "4e", 0.2865, 0.5022, 0.7705], ["Ca", "4e", 0.3776, 0.0165, 0.0738], ["Nb", "4e", 0.1768, 0.5103, 0.3371], ["Nb", "4e", 0.3301, 0.5082, 0.1621], ["O", "4e", 0.0474, 0.7005, 0.7502], ["O", "4e", 0.1244, 0.616, 0.4246], ["O", "4e", 0.1714, 0.1699, 0.5515], ["O", "4e", 0.1995, 0.7019, 0.6291], ["O", "4e", 0.2232, 0.0926, 0.7342], ["O", "4e", 0.2636, 0.2096, 0.4026], ["O", "4e", 0.3798, 0.6778, 0.3989], ["O", "4e", 0.4435, 0.6183, 0.1066], ["O", "4e", 0.479, 0.2133, 0.2175]], "relaxed_in": "r²SCAN", "starting_structure": "a calculated one from the Materials Project"}, "values": {"electron_frohlich_coupling": 3.47, "electron_polaron_binding_meV": 253, "electron_polaron_mass_m_e": 3.8, "hole_frohlich_coupling": null, "hole_polaron_binding_meV": null, "hole_polaron_mass_m_e": null, "mean_longitudinal_polar_phonon_meV": 69}, "ground_state": {"method": "r²SCAN", "program": "dft", "energy_above_hull_meV_per_atom": 0, "magnetic_order": "none"}, "notes_on_the_results": {"notes": ["ε∞ is 4.22 and ε₀ is 35.9, and 1/ε∞ − 1/ε₀, as a mean over directions, is 0.208. The longitudinal polar modes that screen most lie between 36 and 98 meV.", "Electrons, at Γ: the conductivity mass is 1.7, and α uses ⟨√m⟩² = 1.4. Summed over the polar modes, α is 3.47, and with a mean phonon of 69 meV the length √(ħ/2mω) is 6.4 Å. The polaron is bound by 253 meV, and its mass is 3.8. Another valley at the zone-boundary point k = (0.5, 0.5, −0.5), 0.10 eV further from the gap, is left out.", "Holes, at the zone-boundary point k = (0.5, 0.5, −0.5): the conductivity mass is 9.7, and α uses ⟨√m⟩² = 7.0, over 2 bands. Summed over the polar modes, α is 7.91, and with a mean phonon of 69 meV the length √(ħ/2mω) is 2.8 Å. The polaron is bound by 661 meV, and its mass is 320. The bands' mixing, which is left out, would make the polaron heavier. By direction and band, the masses run from about 2.3 to 22 or more, so one mass stands for them only roughly. The polaron's binding and mass are unsure, since so strongly coupled a carrier may well trap itself and hop, which a large polaron's model doesn't describe. Many carriers would lie further from the edge than the band was followed, so the conductivity mass and the polaron's mass are rough. None of these numbers for the holes counts as a value, since in some directions their band turns back short of the energy at which its mass is fitted, so that the fitted masses jump from one direction to the next, and since in r²SCAN another valley at Γ, or a flat stretch of the band, lies within 0.05 eV of their edge, and the model leaves that out.", "Each band within 0.12 eV of an edge is calculated out to 0.4 Å⁻¹ from it, and interpolated smoothly between the calculated directions. The conductivity mass is from the carriers' mean squared speed in those bands, by Boltzmann's weights. Their kT is set to two fifths of the phonons' energy, so that a parabolic band's current would be carried at that energy.", "For the coupling and the range of masses, a band is taken as a parabola in each direction, which understates α and the polaron's mass where it flattens further out. Where it doesn't reach the phonons' energy, the parabola is fitted where it comes nearest to that, and is rough. In the coupling, a split-off band counts by its Boltzmann factor at 300 K, or is left out if it's over 0.04 eV away and flat in some direction. A polaron's mass is the conductivity mass times the factor that Feynman's whole solution gives for the ellipsoid that best fits its band."]}, "run_times": {"this_property": ["r²SCAN DFPT Γ-point phonons, permittivity and Born charges with their ground state (60 atoms, 16 k-points, further k-points of its own for the field's response): 6.7 min on 16 vCPUs (AMD EPYC).", "r²SCAN single point with band energies, 7 runs (60 atoms, 16 k-points): from 32 s (bands at 15 k-points) to 97 s (bands at 105 k-points) on 16 vCPUs, summing to 6.0 min.", "r²SCAN single point with band energies, 4 runs (60 atoms, 16 k-points, bands at 15 k-points): 70 s to 1.8 min each on 4 vCPUs (Intel Xeon), summing to 5.9 min.", "Together these used 3.8 vCPU-hours."]}}